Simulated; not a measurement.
{"formula": "CeWO4Cl", "space_group": "Pc", "property": "a calculation that gave no result", "of": "relaxed structure and ground state", "method": {"name": "rVV10", "program": "VASP 6.6.1", "in_general": "The crystal is relaxed with density functional theory in VASP, a plane-wave PAW code, using rVV10, a nonlocal van der Waals functional, with spin. DFT starts from a learned potential's guess (PET-MAD or PET-OMat) where that lies near the starting structure, and from the starting structure too where the guess goes far. A few collinear magnetic orders are tried wherever a moment survives, and the relaxation keeps the starting symmetry unless such an order lowers it. All this is at 0 K, for perfectly ordered crystals, without zero-point energy, spin–orbit coupling or a Hubbard U. VASP gives the energies, forces and stresses, and our own optimiser moves the atoms and the cell, with the stress corrected for the finite cutoff."}, "notes": ["Its times may leave out other runs that it had begun."], "structure": {"relaxed_in": null, "starting_structure": "a measured one from the Crystallography Open Database", "before_relaxation": {"space_group": "Pc", "cell": {"a": 19.606, "b": 5.895, "c": 7.801, "beta": 101.47}, "sites": [["Ce", "2a", 0, 0.0523, 0], ["Ce", "2a", 0.2076, 0.447, 0.8499], ["Ce", "2a", 0.5, 0.0542, 0.7458], ["Ce", "2a", 0.7077, 0.4475, 0.1028], ["W", "2a", 0.2817, 0.0029, 0.1087], ["W", "2a", 0.4254, 0.4984, 0.9294], ["W", "2a", 0.7819, 0.0014, 0.9141], ["W", "2a", 0.9262, 0.497, 0.7389], ["O", "2a", 0.2398, 0.276, 0.586], ["O", "2a", 0.2408, 0.2702, 0.1498], ["O", "2a", 0.2746, 0.0764, 0.8788], ["O", "2a", 0.335, 0.494, 0.9282], ["O", "2a", 0.3714, 0.008, 0.673], ["O", "2a", 0.4269, 0.4361, 0.705], ["O", "2a", 0.47, 0.243, 0.0193], ["O", "2a", 0.4741, 0.2338, 0.4542], ["O", "2a", 0.7403, 0.2711, 0.8424], ["O", "2a", 0.7413, 0.2776, 0.3952], ["O", "2a", 0.7705, 0.0649, 0.1379], ["O", "2a", 0.834, 0.487, 0.669], ["O", "2a", 0.8715, 0.028, 0.4291], ["O", "2a", 0.9343, 0.4565, 0.9679], ["O", "2a", 0.9731, 0.239, 0.2623], ["O", "2a", 0.9741, 0.2463, 0.7056], ["Cl", "2a", 0.0917, 0.4903, 0.0445], ["Cl", "2a", 0.1145, 0.0108, 0.8077], ["Cl", "2a", 0.5919, 0.4882, 0.7957], ["Cl", "2a", 0.615, 0.0153, 0.0579]]}}, "notes_on_the_results": {"notes": ["It was stopped before it finished."]}, "run_times": {"this_calculation": ["The learned potential PET-MAD, first guess at the structure, which DFT may not use (56 atoms): 25 s on 4 vCPUs (AMD EPYC).", "VASP, rVV10 single point, 2 runs (56 atoms, 9 k-points, spin-polarised, light settings): 3.1 to 3.2 h each on 32 vCPUs (AMD EPYC).", "The learned potential PET-OMat, finite-difference Hessian to precondition DFT's relaxation, 2 runs (56 atoms): 38 s each on 4 vCPUs (AMD EPYC).", "VASP, rVV10 relaxation, unfinished, 2 runs (56 atoms, spin-polarised): 5.0 h (24 k-points) and 10 h (9 k-points) on 32 vCPUs (AMD EPYC).", "Together these used 683 vCPU-hours."]}}